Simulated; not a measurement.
{"formula": "MnCrSb2O8", "space_group": "Cmmm", "property": "band gap", "method": {"name": "HSE06, without phonons or spin–orbit coupling, but for the values that name the coupling", "program": "dft", "known_error": "In our tests on 44 magnetic insulators of 3d metals, HSE06 missed the measured gap, mostly an edge of absorption, by 0.7 eV on average, and was usually too wide."}, "notes": ["Whether the gap is direct is judged in the zone of the magnetic cell, which is twice as large as the crystal's primitive cell and folds its bands.", "Excitations within a partly filled d shell can absorb light far below this gap.", "That is with the moments along c, and is only an estimate, since a magnet's band edges may be other states in the two methods.", "The remaining notes are on the crystal's structure and ground state.", "r²SCAN+U can choose the wrong magnetic order, or give one to a crystal that really has none."], "values": {"band_gap_eV": 2.85, "gap_type": "indirect", "least_direct_gap_eV": 2.88, "band_gap_with_spin_orbit_eV": 2.85, "sizes_of_the_largest_moments_within_atomic_spheres_μB": {"Mn": 3.38, "Cr": 2.45}}, "structure": {"cell": {"a": 6.42, "b": 6.768, "c": 6.093}, "sites": [["Mn", "2a", 0, 0, 0], ["Cr", "2d", 0, 0, 0.5], ["Sb", "4l", 0, 0.5, 0.2485], ["O", "4i", 0, 0.3117, 0], ["O", "4j", 0, 0.3068, 0.5], ["O", "8o", 0.1932, 0, 0.2486]], "relaxed_in": "r²SCAN+U (U = 1.7 eV on Mn and 1 eV on Cr)", "starting_structure": "a calculated one from the Alexandria database"}, "ground_state": {"method": "r²SCAN+U", "program": "dft", "energy_above_hull_meV_per_atom": 18, "band_gap_eV": 1.33, "band_gap_with_spin_orbit_eV": 1.33, "magnetic_order": "antiferromagnetic"}, "notes_on_the_results": {"notes": ["Spin–orbit coupling doesn't change the gap in r²SCAN+U on this structure, and so is taken not to change HSE06's."]}, "run_times": {"this_property": ["HSE06 single point with band energies (24 atoms, 30 k-points, bands at 8 k-points, spin-polarised): 32 s on 16 vCPUs (AMD EPYC)."]}}